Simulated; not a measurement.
{"material": "amorphous SiO₂/largely crystalline HfO₂ with an oxide layer of 75% Sn and 25% Ce", "family": "dipole layers between amorphous silica and largely crystalline hafnia", "design": {"dopant": "Sn", "codopant": "Ce", "share": 25}, "added_cations_1e14_per_cm2": {"Ce": 1.81, "Sn": 5.44}, "method": "Learned potentials made this structure. NEP89 quenched the two films, and PET-MAD relaxed them, and then, with every mass set to 25 u, melted the middle of the stack at 5000 K, held it at 3200 K for 4.5 ps, cooled it to 1400 K in 9 ps and then to 100 K, and relaxed it. r²SCAN at 500 eV (PAW, Γ point, dipole correction) then relaxed it for up to 12 steps, towards 0.12 eV/Å. Atoms tagged 0 stayed where the potentials put them, and those tagged 2 moved as one body. The undoped stacks' and crystalline oxides' values were calculated beforehand in the DFT code, with the same PAW files. A threshold shift is the vacuum step of a blank, which is the same stack with a layer of HfO₂, less this stack's.", "check_against_measurements": "This method missed its check: for six elements, differences between mean shifts were 0.32 V off, where 0.25 was allowed and predicting no change gives 0.44. That supports a large change's direction, and not its size. The other quantities are unchecked. No measured shift was compared for Ce. No measured shift was compared for Sn.", "limits": "There is no silicon channel, gate metal or fixed charge, and the layer was put at the interface by hand. The potentials have no explicit long-range electrostatics. PET-MAD's energies favour large dipoles more than r²SCAN's do, so it probably exaggerates differences between layers. The slab's free faces can set its gap. The melt's height is fixed by an assumed volume for each oxide, which the added thickness mostly repeats.", "note": "This is one small glass. Its step scatters from glass to glass by 0.6 to 1.2 V, depending on the layer, so only the mean of many is a prediction. A state's shares are as the DFT code divides it among the atoms, and another division would give other shares.", "zero_of_the_shifts": "The blank only adds HfO₂ to HfO₂, which should shift nothing, yet its vacuum step lies 0.26 ± 0.05 V from that of the stack with no layer, for an unknown cause. So the zero of these shifts is unsure by about that much, and those from the blank were mostly more negative than the measured ones. This layer's mean shift is negative from the blank and positive from the stack with no layer, so the calculation doesn't show which way it moves a threshold.", "threshold_shift_of_all_cells_V": {"mean": -0.17, "standard_error": 0.061, "cells": 120, "mean_from_the_stack_with_no_layer": 0.108}, "r2SCAN": {"vacuum_step_hafnia_less_silica_eV": -1.12, "slab_gap_eV": 0.691, "highest_filled_state_shares": {"O": 0.95, "Si": 0.0, "Hf": 0.03, "Sn": 0.02, "Ce": 0.0}, "lowest_empty_state_shares": {"O": 0.03, "Si": 0.0, "Hf": 0.0, "Sn": 0.0, "Ce": 0.97}, "threshold_shift_V": -0.439, "largest_force_left_eV_per_angstrom": 0.051, "dopants": {"Ce": {"effective_coordination_number": 4.22, "oxygen_bond_angstrom": 2.2, "share_of_its_oxygens_on_Si": 0.78, "share_of_its_oxygens_on_Hf": 0.0}, "Sn": {"effective_coordination_number": 5.13, "oxygen_bond_angstrom": 2.047, "share_of_its_oxygens_on_Si": 0.39, "share_of_its_oxygens_on_Hf": 0.48}}, "Si_O_Si_bridges": 41, "oxygens_on_one_Si": 14, "O_O_bonds": 0}, "structure_from_the_learned_potentials": {"cell_angstrom": [10.5, 10.5, 30.0], "elements": "O O Si O O O O Si Si O O Si O O O Si O O Si Si Si O O Si O O O Si O O Si Si O O O O O Si Si O O O Si Si O O Si O O Si O O O O O O O O O Si O Si Si O O O O Si Si O O Si O Hf O Hf O Hf Hf O O Hf Hf O O O O Hf O O O O O O O Hf O Hf O Hf O Hf O O Hf O O Hf O O O Hf O Hf O O O O O Hf O O O Hf O O O O Hf Hf O Hf Hf Hf O O O Hf O O O O O Hf Sn O Ce Ce Sn O O O O O Sn O Sn O Sn O O Sn O O O O O O", "tags": "011101000101001110010010000011001100010010101110111010100001101011110111112211121121222211222112111112122111222222221111121112121221121222211222111111111111111111111111", "positions_angstrom": [[2.293, 9.936, 7.471], [7.766, 0.579, 10.425], [6.644, 3.95, 15.639], [2.531, 5.578, 11.019], [10.026, 10.475, 7.676], [0.339, 4.427, 12.133], [7.614, 9.796, 6.367], [3.198, 8.731, 6.877], [0.568, 2.601, 8.944], [4.186, 1.478, 12.954], [9.346, 1.275, 5.579], [4.097, 0.127, 12.013], [1.461, 1.271, 8.952], [9.196, 4.045, 5.711], [5.962, 3.39, 12.467], [6.469, 5.992, 10.084], [6.686, 3.178, 17.13], [6.15, 9.936, 8.523], [1.002, 10.329, 8.371], [7.384, 3.918, 11.921], [3.392, 6.002, 7.753], [3.493, 7.612, 8.03], [7.828, 5.106, 12.938], [0.441, 7.893, 6.076], [5.853, 1.203, 6.561], [0.282, 7.858, 7.718], [1.754, 5.787, 7.819], [6.083, 5.442, 7.018], [6.916, 7.279, 10.973], [5.092, 0.334, 10.748], [0.398, 6.431, 8.528], [9.341, 2.633, 6.5], [7.292, 4.615, 10.428], [3.848, 3.333, 11.082], [2.081, 8.043, 5.805], [0.166, 2.857, 7.402], [4.703, 9.292, 6.395], [3.782, 4.782, 10.373], [6.062, 10.117, 6.907], [10.09, 9.16, 5.495], [3.516, 4.075, 13.578], [6.029, 2.026, 9.022], [3.299, 5.221, 14.708], [9.2, 10.286, 6.271], [10.3, 0.64, 11.498], [1.249, 3.835, 9.702], [1.02, 10.051, 11.261], [9.614, 5.577, 7.933], [2.542, 0.072, 11.542], [4.392, 3.057, 12.615], [9.653, 2.342, 9.694], [6.267, 6.156, 8.461], [6.53, 5.55, 15.987], [4.55, 5.86, 6.552], [0.9, 9.468, 9.746], [10.116, 6.56, 5.565], [7.469, 5.895, 6.245], [5.995, 3.833, 7.022], [8.076, 2.392, 7.48], [6.288, 0.566, 9.714], [1.26, 4.445, 18.849], [9.087, 5.544, 6.356], [9.036, 1.506, 10.915], [3.85, 4.76, 8.723], [0.846, 8.798, 12.245], [0.801, 8.472, 14.895], [5.011, 5.756, 10.838], [1.029, 5.006, 10.826], [6.465, 2.39, 7.504], [8.421, 2.644, 11.936], [0.282, 6.286, 10.112], [10.439, 8.404, 13.514], [6.357, 4.527, 20.862], [6.499, 3.141, 19.288], [4.658, 0.441, 22.495], [8.15, 1.703, 24.074], [2.914, 7.806, 16.87], [1.132, 5.808, 20.332], [2.806, 3.05, 18.7], [6.396, 2.854, 24.503], [9.938, 6.871, 13.302], [6.337, 8.379, 19.131], [9.896, 4.289, 22.972], [4.568, 9.468, 18.891], [4.657, 5.691, 22.49], [9.903, 0.412, 24.448], [1.146, 0.446, 22.491], [4.652, 6.95, 24.071], [8.094, 3.505, 15.07], [9.545, 0.725, 15.696], [9.905, 8.104, 24.501], [8.153, 8.419, 22.688], [4.654, 8.418, 22.683], [6.352, 9.716, 20.826], [8.257, 1.831, 18.696], [4.65, 1.703, 24.074], [5.422, 3.075, 15.053], [4.582, 5.662, 20.348], [8.095, 7.037, 18.587], [10.005, 3.219, 19.124], [6.49, 1.768, 20.747], [1.147, 1.704, 24.073], [6.877, 0.667, 16.038], [1.146, 3.17, 22.682], [1.149, 6.954, 24.068], [1.118, 9.608, 18.862], [2.868, 4.576, 20.861], [8.195, 0.587, 20.384], [6.406, 0.413, 24.446], [4.649, 3.165, 22.679], [2.899, 5.661, 24.433], [9.902, 9.541, 22.975], [8.145, 5.696, 22.491], [2.898, 4.284, 22.969], [8.147, 3.169, 22.684], [1.141, 5.694, 22.488], [9.148, 8.606, 16.778], [5.384, 1.45, 18.577], [4.628, 6.85, 18.663], [9.803, 8.513, 18.984], [2.749, 7.061, 20.349], [2.9, 8.101, 24.499], [2.892, 9.792, 20.792], [4.712, 0.503, 20.328], [9.961, 4.555, 20.831], [6.4, 5.661, 24.447], [9.906, 7.063, 20.414], [6.4, 8.103, 24.505], [2.807, 8.434, 18.931], [6.405, 9.536, 22.977], [8.158, 0.446, 22.493], [1.171, 0.595, 20.328], [8.155, 5.863, 20.368], [6.398, 4.288, 22.974], [6.38, 6.983, 20.544], [9.897, 2.855, 24.501], [2.9, 0.412, 24.442], [8.151, 6.951, 24.075], [2.899, 2.853, 24.499], [4.658, 4.088, 18.994], [9.907, 9.744, 20.758], [1.152, 8.421, 22.677], [9.896, 5.662, 24.444], [2.903, 9.537, 22.974], [8.543, 2.088, 16.608], [3.095, 1.773, 20.238], [9.802, 4.932, 13.93], [5.961, 7.548, 12.903], [5.181, 1.707, 16.576], [9.67, 6.066, 15.944], [4.708, 9.278, 12.736], [3.32, 2.13, 16.993], [4.34, 6.525, 14.425], [7.262, 8.033, 14.702], [1.04, 7.053, 16.222], [9.186, 9.431, 13.543], [7.947, 6.991, 16.495], [9.906, 3.346, 17.147], [4.653, 6.74, 16.6], [1.085, 1.894, 18.789], [8.152, 4.366, 19.071], [8.321, 9.758, 15.286], [1.702, 5.634, 14.847], [9.9, 1.755, 20.635], [8.036, 9.594, 18.976], [6.187, 7.99, 17.024], [3.724, 4.982, 16.287], [0.817, 7.147, 18.246]]}, "structure_after_r2SCAN": {"cell_angstrom": [10.5, 10.5, 30.0], "elements": "O O Si O O O O Si Si O O Si O O O Si O O Si Si Si O O Si O O O Si O O Si Si O O O O O Si Si O O O Si Si O O Si O O Si O O O O O O O O O Si O Si Si O O O O Si Si O O Si O Hf O Hf O Hf Hf O O Hf Hf O O O O Hf O O O O O O O Hf O Hf O Hf O Hf O O Hf O O Hf O O O Hf O Hf O O O O O Hf O O O Hf O O O O Hf Hf O Hf Hf Hf O O O Hf O O O O O Hf Sn O Ce Ce Sn O O O O O Sn O Sn O Sn O O Sn O O O O O O", "tags": "011101000101001110010010000011001100010010101110111010100001101011110111112211121121222211222112111112122111222222221111121112121221121222211222111111111111111111111111", "positions_angstrom": [[2.293, 9.936, 7.471], [7.761, 0.58, 10.434], [6.568, 3.637, 15.497], [2.567, 5.524, 11.034], [10.026, 10.475, 7.676], [0.376, 4.303, 12.061], [7.614, 9.796, 6.367], [3.198, 8.731, 6.877], [0.568, 2.601, 8.944], [4.134, 1.322, 12.892], [9.346, 1.275, 5.579], [4.089, -0.025, 11.96], [1.461, 1.271, 8.952], [9.196, 4.045, 5.711], [5.939, 3.177, 12.326], [6.489, 5.907, 10.056], [6.61, 2.837, 16.972], [6.15, 9.936, 8.523], [1.002, 10.329, 8.371], [7.334, 3.822, 11.863], [3.392, 6.002, 7.753], [3.493, 7.612, 8.03], [7.663, 5.013, 12.916], [0.441, 7.893, 6.076], [5.853, 1.203, 6.561], [0.282, 7.858, 7.718], [1.754, 5.787, 7.819], [6.083, 5.442, 7.018], [6.934, 7.191, 10.944], [5.097, 0.262, 10.728], [0.398, 6.431, 8.528], [9.341, 2.633, 6.5], [7.311, 4.528, 10.371], [3.831, 3.218, 10.978], [2.081, 8.043, 5.805], [0.166, 2.857, 7.402], [4.703, 9.292, 6.395], [3.789, 4.706, 10.36], [6.062, 10.117, 6.907], [10.09, 9.16, 5.495], [3.472, 3.892, 13.433], [6.029, 2.026, 9.022], [3.233, 5.012, 14.565], [9.2, 10.286, 6.271], [10.298, 0.584, 11.518], [1.276, 3.844, 9.648], [0.988, 9.961, 11.247], [9.614, 5.577, 7.933], [2.536, -0.099, 11.505], [4.363, 2.879, 12.507], [9.671, 2.321, 9.712], [6.267, 6.156, 8.461], [6.462, 5.235, 15.838], [4.55, 5.86, 6.552], [0.863, 9.442, 9.718], [10.116, 6.56, 5.565], [7.469, 5.895, 6.245], [5.995, 3.833, 7.022], [8.076, 2.392, 7.48], [6.29, 0.562, 9.708], [1.194, 4.033, 18.686], [9.087, 5.544, 6.356], [9.054, 1.471, 10.921], [3.85, 4.76, 8.723], [0.779, 8.68, 12.181], [0.703, 8.242, 14.783], [5.053, 5.639, 10.85], [1.058, 4.981, 10.799], [6.465, 2.39, 7.504], [8.462, 2.627, 11.948], [0.314, 6.275, 10.116], [10.353, 8.182, 13.393], [6.295, 4.059, 20.698], [6.443, 2.706, 19.128], [4.596, -0.061, 22.325], [8.088, 1.201, 23.904], [2.87, 7.514, 16.716], [1.071, 5.349, 20.193], [2.741, 2.652, 18.617], [6.334, 2.352, 24.333], [9.901, 6.645, 13.146], [6.279, 7.946, 19.008], [9.834, 3.786, 22.802], [4.514, 9.041, 18.739], [4.596, 5.189, 22.32], [9.841, -0.09, 24.278], [1.085, -0.056, 22.321], [4.59, 6.448, 23.901], [8.023, 3.217, 14.923], [9.493, 0.422, 15.555], [9.844, 7.602, 24.331], [8.092, 7.917, 22.518], [4.593, 7.916, 22.513], [6.284, 9.254, 20.663], [8.193, 1.405, 18.51], [4.589, 1.201, 23.904], [5.341, 2.784, 14.899], [4.53, 5.21, 20.181], [8.026, 6.608, 18.424], [9.951, 2.779, 18.966], [6.422, 1.308, 20.573], [1.086, 1.201, 23.903], [6.792, 0.358, 15.824], [1.085, 2.668, 22.511], [1.088, 6.452, 23.898], [1.053, 9.192, 18.708], [2.813, 4.075, 20.666], [8.13, 0.144, 20.223], [6.345, -0.09, 24.276], [4.588, 2.663, 22.509], [2.838, 5.159, 24.263], [9.841, 9.038, 22.805], [8.084, 5.194, 22.321], [2.837, 3.782, 22.799], [8.086, 2.667, 22.513], [1.08, 5.192, 22.318], [9.072, 8.27, 16.632], [5.31, 1.032, 18.388], [4.598, 6.446, 18.51], [9.752, 8.083, 18.848], [2.697, 6.58, 20.176], [2.838, 7.599, 24.329], [2.824, 9.31, 20.619], [4.66, 0.064, 20.16], [9.906, 4.084, 20.664], [6.339, 5.159, 24.277], [9.848, 6.599, 20.244], [6.338, 7.6, 24.335], [2.751, 8.025, 18.822], [6.344, 9.034, 22.807], [8.096, -0.057, 22.322], [1.109, 0.153, 20.175], [8.095, 5.41, 20.217], [6.337, 3.786, 22.804], [6.326, 6.523, 20.399], [9.836, 2.353, 24.331], [2.838, -0.09, 24.272], [8.09, 6.449, 23.905], [2.837, 2.35, 24.329], [4.612, 3.672, 18.822], [9.847, 9.277, 20.596], [1.091, 7.918, 22.507], [9.835, 5.16, 24.273], [2.842, 9.034, 22.804], [8.467, 1.788, 16.44], [3.03, 1.297, 20.101], [9.726, 4.693, 13.803], [5.938, 7.349, 12.843], [5.088, 1.388, 16.406], [9.615, 5.775, 15.784], [4.71, 9.129, 12.674], [3.248, 1.832, 16.851], [4.282, 6.316, 14.288], [7.178, 7.744, 14.581], [0.99, 6.795, 16.062], [9.049, 9.15, 13.42], [7.884, 6.649, 16.368], [9.849, 3.008, 16.997], [4.596, 6.448, 16.466], [1.034, 1.478, 18.653], [8.089, 3.931, 18.92], [8.254, 9.468, 15.195], [1.64, 5.416, 14.676], [9.824, 1.293, 20.47], [7.976, 9.155, 18.833], [6.139, 7.672, 16.874], [3.656, 4.722, 16.123], [0.764, 6.756, 18.064]]}, "run_times": ["melt and quench of 2 cells with the learned potential PET-MAD, 64 runs (168 atoms): 2,030 to 7,468 s each on 4 vCPUs (AMD EPYC, Intel Xeon).", "r²SCAN relaxation, 128 runs (168 atoms): 374 to 7,427 s each on 16 vCPUs (AMD EPYC, Intel Xeon).", "HSE06 single point, 3 runs (168 atoms): 549 to 1,929 s each on 16 vCPUs (AMD EPYC, Intel Xeon)."]}